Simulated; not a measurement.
{"reaction": "[BCl2(OH)]2 → 2 BCl2(OH)", "what": "Splitting the dimer of dichloro(hydroxy)borane, in the gas", "ligands": {"OH": "hydroxo"}, "about": "Each species is calculated as one uncharged molecule in vacuum, in its lowest form found, whatever its form in a real solid, liquid or vapour. Molecules are chosen to fill series, and some have never been made.", "series": ["Splitting the dimer of MCl2(OH), in the gas", "Splitting the dimer of B(OH)Z2, in the gas", "Splitting the dimer of BCl2Z, in the gas"], "method": {"program": "Our DFT code, in Gaussian basis sets, with all electrons and scalar relativity (X2C).", "structures": "Shapes, conformers and spins were searched with the learned potential OrbMol-v2. The lowest few of each spin were then relaxed in PBE0-D3(BJ), which also gave the harmonic vibrations. That used x2c-TZVPPall on C and H, and the energies' basis on other atoms.", "energies": "Single points on those structures, each with a search for lower electronic states, in x2c-TZVPPall (quadruple zeta from K on) with added diffuse functions, and with no counterpoise correction. Open shells are unrestricted, and so is a singlet where that lowers it. Each species has the spin that is lowest in ωB97M-V, which is the main method. ωB97M(2) is a double hybrid.", "CCSD(T)": "On restricted Hartree–Fock orbitals, in x2c-TZVPPall, plus MP2's change on going to x2c-QZVPPall with added diffuse functions. Hf to Hg instead have cc-pwCVTZ-PP and cc-pwCVQZ-PP, with core potentials. The valence is correlated, with any shells just under it, and the rest is frozen. It isn't extrapolated to a complete basis.", "ωB97M-V in PySCF": "A repeat in a second code, PySCF, on the same structures, in def2-TZVPPD, which has core potentials beyond Kr and otherwise no relativity.", "thermal_terms": "An ideal gas at 1 bar, of rigid rotors with PBE0-D3(BJ)'s unscaled harmonic vibrations. The entropy of modes under about 100 cm⁻¹ is damped by Grimme's formula. Only one conformer counts, so entropies and free energies of floppy molecules are rough. All the methods share these terms, and the spin–orbit shift.", "charges_and_bond_orders": "Intrinsic charges and spin populations come from our DFT code's own form of intrinsic atomic orbitals, and bond orders are Wiberg–Mayer indices in similar orbitals.", "spin_orbit_coupling": "Only degenerate radicals' first-order lowering is counted, from their PBE0 orbitals, or for a free atom from our DFT code's built-in PBE atom."}, "check_against_measurements": "This reaction counts as unchecked, as the check had too few cases like it. On 20 measured enthalpies of splitting dimers (halides of Li, Na, K, Al, Ga, In, Sn and Fe, and Al2Me6), ωB97M-V is off by a mean of 5 kJ/mol (3.1%), and passes the marks that were set beforehand.", "check_of_the_search": "Of 139 random reactions that were searched again, with 2.5 times the effort and other random starts, 0 of 263 species and 2 of 32 saddles came out over 4 kJ/mol lower. The largest fall in a barrier was 41 kJ/mol (13%). The reaction enthalpies moved by a mean of 0.1 kJ/mol (0.04%). That leaves out 1 whose repeat hadn't ended.", "products_less_reactants": {"enthalpy_at_298_K_kJ_per_mol": {"ωB97M-V": 21.5, "PBE0-D3(BJ)": 22.8, "r²SCAN-D4": 22.7, "ωB97M(2)": 21.7, "CCSD(T)": 22.4, "ωB97M-V in PySCF": 21.7}, "agreement": "The 6 values agree on its sign. They span 1 kJ/mol, or 6% of ωB97M-V's.", "its_parts_kJ_per_mol": {"ωB97M-V electronic energy": 26.9, "spin–orbit shift": 0.0, "PBE0-D3(BJ) zero-point energy": -2.8, "heating to 298 K": -2.6}, "PBE0-D3(BJ)_entropy_at_298_K_J_per_mol_K": 151, "ωB97M-V_Gibbs_energy_at_1_bar_kJ_per_mol": {"298 K": -23, "500 K": -58, "700 K": -93}, "D3(BJ)_dispersion's_part_of_PBE0's_value_kJ_per_mol": 6.0}, "ceilings_on_the_rate": {"method": "A rough ceiling, as no path was searched: the equilibrium constant, times the rate at which the two products would rejoin if every collision of hard spheres 5 Å across did so, and at most kT/h. A barrier to rejoining, a change of spin or the need to line up makes the real rate lower, perhaps by powers of ten. It's the forward rate alone, in the high-pressure limit, so a small molecule at a reactor's pressure can be far slower, and a surface far faster. The rates aren't checked against measurements, and an error of 10 kJ/mol changes one 8-fold at 300 °C. The methods share their entropies, whose error can be tenfold too, and isn't in the spread.", "200 °C": "In every method it's at the cap that kT/h sets, 10^13.0 per s, so the energies don't limit it.", "300 °C": "In every method it's at the cap that kT/h sets, 10^13.1 per s, so the energies don't limit it.", "400 °C": "In every method it's at the cap that kT/h sets, 10^13.1 per s, so the energies don't limit it."}, "species": [{"species": "[BCl2(OH)]2", "name": "dichloro(hydroxy)borane dimer", "formula": "H2B2Cl4O2", "spin": "singlet", "starts_relaxed": {"by the learned potential": 64, "by DFT, until clearly higher": 4}, "in_PBE0-D3(BJ)": {"bonds_to_the_centre": [{"ligand": "Cl", "count": 1, "distances_Å": {"B–Cl": 1.781}, "bond_order": 1.08, "relaxed_force_constant_N_per_m": 288, "ligand's_intrinsic_charge_e": -0.14}, {"ligand": "Cl", "count": 3, "distances_Å": {"B–Cl": 1.747}, "bond_order": 1.16, "relaxed_force_constant_N_per_m": 356, "ligand's_intrinsic_charge_e": -0.09}, {"ligand": "OH", "count": 1, "distances_Å": {"B–O": 1.328}, "bond_order": 1.25, "relaxed_force_constant_N_per_m": 714, "ligand's_intrinsic_charge_e": -0.17}, {"ligand": "OH", "count": 1, "distances_Å": {"B–O": 1.349}, "bond_order": 1.15, "relaxed_force_constant_N_per_m": 642, "ligand's_intrinsic_charge_e": -0.17}], "angles_degrees": {"Cl–B–Cl": [118], "Cl–B–O": [120, 122]}, "distance_between_the_centres_Å": 4.723, "bond_order_between_the_centres": 0.0, "centre's_charge_e": {"intrinsic": 0.37, "Bader": 2.19}, "dipole_moment_D": 1.99, "highest_filled_level_eV": -9.15, "orbital_gap_eV": 8.19, "zero_point_energy_kJ_per_mol": 116.9, "entropy_at_298_K_J_per_mol_K": 441, "strongest_harmonic_infrared_bands_[cm⁻¹,km/mol]": [[899, 349], [1130, 717], [1345, 621], [3650, 884], [3811, 282]], "atoms_Å": "B 0.000 0.000 0.000; Cl -0.697 -1.184 1.134; Cl -0.137 1.696 0.398; O 0.608 -0.376 -1.119; H 0.642 -1.335 -1.264; B 0.815 -4.311 -1.749; Cl 0.383 -5.870 -1.079; Cl 1.696 -4.196 -3.246; O 0.475 -3.166 -1.122; H -0.008 -3.273 -0.294"}}, {"species": "BCl2(OH)", "name": "dichloro(hydroxy)borane", "formula": "HBCl2O", "spin": "singlet", "starts_relaxed": {"by the learned potential": 24, "by DFT, until clearly higher": 3}, "in_PBE0-D3(BJ)": {"bonds_to_the_centre": [{"ligand": "Cl", "count": 1, "distances_Å": {"B–Cl": 1.745}, "bond_order": 1.16, "relaxed_force_constant_N_per_m": 361, "ligand's_intrinsic_charge_e": -0.09}, {"ligand": "Cl", "count": 1, "distances_Å": {"B–Cl": 1.761}, "bond_order": 1.14, "relaxed_force_constant_N_per_m": 332, "ligand's_intrinsic_charge_e": -0.12}, {"ligand": "OH", "count": 1, "distances_Å": {"B–O": 1.341}, "bond_order": 1.2, "relaxed_force_constant_N_per_m": 681, "ligand's_intrinsic_charge_e": -0.16}], "angles_degrees": {"Cl–B–Cl": [120], "Cl–B–O": [119, 121]}, "centre's_charge_e": {"intrinsic": 0.37, "Bader": 2.19}, "dipole_moment_D": 1.74, "highest_filled_level_eV": -9.11, "orbital_gap_eV": 8.61, "zero_point_energy_kJ_per_mol": 57.0, "entropy_at_298_K_J_per_mol_K": 296, "strongest_harmonic_infrared_bands_[cm⁻¹,km/mol]": [[583, 114], [866, 240], [1131, 384], [1378, 293], [3886, 105]], "atoms_Å": "B 0.000 0.000 0.000; Cl 0.398 -1.693 -0.143; Cl -0.412 0.927 -1.440; O 0.016 0.567 1.215; H -0.214 1.499 1.204"}}], "notes_on_the_results": {"remarks": ["The lowest dimer found is a loose pair, with no bonded bridge."]}, "run_times": ["search over shapes, conformers and spins, with the learned potential OrbMol-v2, 2 runs (5 to 10 atoms): 16 to 149 s each on 4 vCPUs (AMD EPYC).", "PBE0-D3(BJ) relaxations and vibrations, in our DFT code, 2 runs (5 to 10 atoms): 49 to 255 s each on 4 vCPUs (AMD EPYC).", "single points in four functionals, with PBE0's charges and bond orders, in our DFT code, 2 runs (5 to 10 atoms): 24 to 77 s each on 4 vCPUs (AMD EPYC).", "CCSD(T) in a triple-zeta basis, and MP2 in a quadruple-zeta one, in our DFT code (10 atoms): 62 s on 16 vCPUs (AMD EPYC).", "CCSD(T) in a triple-zeta basis, and MP2 in a quadruple-zeta one, in our DFT code (5 atoms): 8 s on 8 vCPUs (AMD EPYC)."]}